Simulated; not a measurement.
{"formula": "Si", "crystal": "Si", "space_group": "Fd-3m", "property": "how much a point defect lowers the lattice thermal conductivity", "of": {"defect": "Ga on Si's site", "site": "8a (0.125, 0.125, 0.125)", "charge": 0, "unpaired_electrons": 1, "masses_amu": {"Ga": 69.7, "Si": 28.1}, "1e20_per_cm3_as_percent_of_the_atoms": 0.2}, "method": {"programs": "VASP 6.6.1, with our own scripts for the relaxations and force constants", "steps": ["The defect's spin and starting structure were taken from a separate search of ours in VASP, among several structures.", "The aim was to relax it in r²SCAN in supercells of 64 and 216 sites, and in HSE06 and PBEsol in 64, and to take its force constants from moving the nearby atoms by ±0.02 Å, for its scattering of phonons. The runs have a cutoff of 420 eV and one k-point, away from Γ, but for r²SCAN's relaxation in the small supercell, which has 4 symmetric ones."], "sites_in_the_supercells": {"small": 64, "large": 216}}, "no_result": "Relaxed in r²SCAN, in the small supercell with 4 symmetric k-points, its highest filled level lies only 0.03 eV below the lowest empty one of that spin. Its vibrations would then mix those levels, which force constants don't describe.", "structure": {"host": {"cell_in_Å": {"r²SCAN": {"a": 5.44}, "HSE06": {"a": 5.432}, "PBEsol": {"a": 5.436}}, "sites_in_r²SCAN": [["Si", "8a", 0.125, 0.125, 0.125]], "origin_choice": 2, "starting_structure": "a measured one from the Crystallography Open Database"}}, "run_times": ["r²SCAN relaxation in VASP (64 atoms): 710 s on 32 vCPUs (AMD EPYC)."]}